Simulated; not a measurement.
{"formula": "Sc3Ni7Al2", "space_group": "R-3m", "property": "plasma frequency and Fermi velocity", "method": {"name": "r²SCAN", "program": "The DFT code and BoltzTraP2 26.3.1", "known_error": "In our tests on 28 metals, its plasma frequencies missed the measured ones by 13% in the median and were mostly too high, most of all in the magnets Fe and FeSn, at 1.7 and 2.6 times the measured."}, "notes": ["BoltzTraP2 interpolated the bands from 968 irreducible k-points. The sums over the Fermi surface are at 300 K, without spin–orbit coupling. The plasma frequency is Drude's, unscreened. All electrons are taken to have one mean free path λ, which isn't calculated. Correlations that make electrons heavier are left out."], "values": {"plasma_frequency_eV": 3.53, "rms_fermi_velocity_1e5_m_per_s": 2.92, "resistivity_times_mean_free_path_1e-16_ohm_m2": 12.3, "lowest_plasma_frequency_eV": 2.65, "highest_plasma_frequency_eV": 4.83, "resistivity_times_mean_free_path_along_best_axis_1e-16_ohm_m2": 7.05, "resistivity_times_mean_free_path_along_worst_axis_1e-16_ohm_m2": 19.7}, "structure": {"cell": {"a": 4.955, "c": 22.979}, "sites": [["Sc", "3a", 0, 0, 0], ["Sc", "6c", 0, 0, 0.1397], ["Ni", "3b", 0, 0, 0.5], ["Ni", "18h", 0.1657, 0.8343, 0.2494], ["Al", "6c", 0, 0, 0.3337]], "relaxed_in": "r²SCAN", "starting_structure": "a calculated one from the Alexandria database"}, "ground_state": {"method": "r²SCAN", "program": "dft", "energy_above_hull_meV_per_atom": 33, "magnetic_order": "none"}, "notes_on_the_results": {"notes": ["The plasma frequency is 2.65 eV in the ab plane and 4.83 along c, with a root mean square of 3.53. On their own k-mesh, these sums have 0.76 states per eV and atom at the Fermi level.", "The resistivity times λ is 19.7 × 10⁻¹⁶ Ω m² in the ab plane and 7.05 along c, with a harmonic mean of 12.3."]}, "run_times": {"this_property": ["r²SCAN single point with band energies (12 atoms, 256 k-points, bands at 58 k-points): 14 s on 4 vCPUs (AMD EPYC).", "r²SCAN single point with band energies, 7 runs (12 atoms, 256 k-points): from 11 s (bands at 132 k-points) to 19 s (bands at 320 k-points) on 16 vCPUs (AMD EPYC), summing to 1.9 min.", "BoltzTraP2, band interpolation and Boltzmann transport, 4 runs (12 atoms, 10 bands): from 4 s (58 irreducible k-points) to 8 s (968 irreducible k-points) on 4 vCPUs (Intel Xeon), summing to 21 s.", "Together these used 33 vCPU-minutes."]}}